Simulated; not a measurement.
{"formula": "Ba3CoO5", "space_group": "I4/mcm", "property": "infrared spectrum", "method": {"name": "r²SCAN+U (U = 2.3 eV on Co), from the harmonic vibrations at Γ and the Born charges, with those charges from Berry phases, and with the electronic permittivity in HSE06", "program": "dft", "known_error": "In our tests of r²SCAN on 200 measured infrared and Raman lines of 41 crystals, half of the frequencies were within 1.6% and nine in ten within 7%, soft ones worst, but no intensity was compared with a measurement; none of those tests was on a magnet."}, "notes": ["In our tests HSE06's electronic permittivity was 5% below the measured one in MnO, and 7 to 25% below PBEsol+U's in four oxides.", "By symmetry, the optical modes are 3A1g + 2B1g + 4B2g + 6Eg, seen in Raman spectra alone; 5A2u + 8Eu, seen in infrared spectra alone; and 2A1u + 3A2g + 3B1u + B2u, seen in neither.", "Only a few kinds of bond are examined in naming a mode's motion, so it may also stretch others.", "The lines are at their harmonic, transverse frequencies, and a negative one is imaginary. Stability away from Γ wasn't calculated. Intensities are areas, averaged over directions and for a mole of the formula as it's written. A relative one has the largest as 100, and is null where symmetry forbids the line. Brackets give the direction of the field that is absorbed. Only the main shares of the kinetic energy are given.", "The remaining notes are on the crystal's structure and ground state.", "In our tests on oxides, the gap in r²SCAN with a U missed measured ones by 0.5 eV on average, and was about as often too wide as too narrow.", "r²SCAN+U can choose the wrong magnetic order, or give one to a crystal that really has none."], "caution": "Some of these results are doubtful; see the notes after them.", "structure": {"cell": {"a": 7.282, "c": 11.655}, "sites": [["Ba", "4a", 0, 0, 0.25], ["Ba", "8h", 0.1763, 0.6763, 0], ["Co", "4b", 0, 0.5, 0.25], ["O", "4c", 0, 0, 0], ["O", "16l", 0.1382, 0.6382, 0.3434]], "relaxed_in": "r²SCAN+U (U = 2.3 eV on Co)", "starting_structure": "a calculated one from the Materials Project"}, "values": {"infrared_active_lines": 13, "strongest_line_cm-1": 646, "its_intensity_km_per_mol": 1322, "total_intensity_km_per_mol": 5642, "highest_polar_longitudinal_frequency_cm-1": 714, "lines": [{"frequency_cm-1": -7, "symmetry": "A2u (∥ c)", "relative_intensity": 29, "raman_active": false, "kinetic_energy": "Ba 54%, O 44%"}, {"frequency_cm-1": 49, "symmetry": "A2g", "relative_intensity": null, "raman_active": false, "kinetic_energy": "Ba 93%"}, {"frequency_cm-1": 52, "symmetry": "Eg", "relative_intensity": null, "raman_active": true, "kinetic_energy": "Ba 93%"}, {"frequency_cm-1": 70, "symmetry": "B1g", "relative_intensity": null, "raman_active": true, "kinetic_energy": "Ba 100%"}, {"frequency_cm-1": 73, "symmetry": "Eu (⊥ c)", "relative_intensity": 8, "raman_active": false, "kinetic_energy": "Ba 88%"}, {"frequency_cm-1": 87, "symmetry": "Eg", "relative_intensity": null, "raman_active": true, "kinetic_energy": "Ba 67%, Co 18%"}, {"frequency_cm-1": 98, "symmetry": "B1u", "relative_intensity": null, "raman_active": false, "kinetic_energy": "Ba 100%"}, {"frequency_cm-1": 106, "symmetry": "A2g", "relative_intensity": null, "raman_active": false, "kinetic_energy": "O 69%, Ba 31%", "motion": "turns CoO₄ groups"}, {"frequency_cm-1": 113, "symmetry": "A1g", "relative_intensity": null, "raman_active": true, "kinetic_energy": "Ba 100%"}, {"frequency_cm-1": 115, "symmetry": "Eu (⊥ c)", "relative_intensity": 22, "raman_active": false, "kinetic_energy": "Ba 54%, O 32%"}, {"frequency_cm-1": 119, "symmetry": "Eu (⊥ c)", "relative_intensity": 5, "raman_active": false, "kinetic_energy": "O 80%, Ba 19%", "motion": "turns CoO₄ groups"}, {"frequency_cm-1": 120, "symmetry": "B2u", "relative_intensity": null, "raman_active": false, "kinetic_energy": "O 100%", "motion": "turns CoO₄ groups"}, {"frequency_cm-1": 124, "symmetry": "B2g", "relative_intensity": null, "raman_active": true, "kinetic_energy": "Ba 66%, Co 21%"}, {"frequency_cm-1": 135, "symmetry": "Eg", "relative_intensity": null, "raman_active": true, "kinetic_energy": "O 48%, Ba 36%, Co 16%"}, {"frequency_cm-1": 136, "symmetry": "Eu (⊥ c)", "relative_intensity": 49, "raman_active": false, "kinetic_energy": "Ba 62%, O 26%"}, {"frequency_cm-1": 155, "symmetry": "A2u (∥ c)", "relative_intensity": 18, "raman_active": false, "kinetic_energy": "O 57%, Ba 38%"}, {"frequency_cm-1": 161, "symmetry": "A2u (∥ c)", "relative_intensity": 31, "raman_active": false, "kinetic_energy": "O 47%, Ba 31%, Co 21%", "motion": "shifts CoO₄ groups"}, {"frequency_cm-1": 162, "symmetry": "A1u", "relative_intensity": null, "raman_active": false, "kinetic_energy": "O 100%"}, {"frequency_cm-1": 172, "symmetry": "Eg", "relative_intensity": null, "raman_active": true, "kinetic_energy": "O 84%, Co 15%", "motion": "turns CoO₄ groups"}, {"frequency_cm-1": 175, "symmetry": "A2g", "relative_intensity": null, "raman_active": false, "kinetic_energy": "Ba 76%, O 24%"}, {"frequency_cm-1": 190, "symmetry": "B2g", "relative_intensity": null, "raman_active": true, "kinetic_energy": "O 38%, Ba 32%, Co 30%", "motion": "shifts CoO₄ groups"}, {"frequency_cm-1": 237, "symmetry": "Eu (⊥ c)", "relative_intensity": 69, "raman_active": false, "kinetic_energy": "O 97%"}, {"frequency_cm-1": 245, "symmetry": "B1g", "relative_intensity": null, "raman_active": true, "kinetic_energy": "O 100%", "motion": "bends CoO₄ groups"}, {"frequency_cm-1": 259, "symmetry": "B1u", "relative_intensity": null, "raman_active": false, "kinetic_energy": "O 100%", "motion": "bends CoO₄ groups"}, {"frequency_cm-1": 267, "symmetry": "Eu (⊥ c)", "relative_intensity": 12, "raman_active": false, "kinetic_energy": "O 74%, Co 25%", "motion": "bends CoO₄ groups"}, {"frequency_cm-1": 299, "symmetry": "Eg", "relative_intensity": null, "raman_active": true, "kinetic_energy": "O 73%, Co 24%", "motion": "bends CoO₄ groups"}, {"frequency_cm-1": 303, "symmetry": "A2u (∥ c)", "relative_intensity": 4, "raman_active": false, "kinetic_energy": "O 62%, Co 36%", "motion": "bends CoO₄ groups"}, {"frequency_cm-1": 329, "symmetry": "A1u", "relative_intensity": null, "raman_active": false, "kinetic_energy": "O 100%", "motion": "bends CoO₄ groups"}, {"frequency_cm-1": 335, "symmetry": "A1g", "relative_intensity": null, "raman_active": true, "kinetic_energy": "O 100%", "motion": "bends CoO₄ groups"}, {"frequency_cm-1": 350, "symmetry": "B2g", "relative_intensity": null, "raman_active": true, "kinetic_energy": "O 73%, Co 26%", "motion": "bends CoO₄ groups"}, {"frequency_cm-1": 357, "symmetry": "Eu (⊥ c)", "relative_intensity": 3, "raman_active": false, "kinetic_energy": "O 86%"}, {"frequency_cm-1": 639, "symmetry": "Eg", "relative_intensity": null, "raman_active": true, "kinetic_energy": "O 76%, Co 24%", "motion": "stretches Co–O antisymmetrically"}, {"frequency_cm-1": 646, "symmetry": "Eu (⊥ c)", "relative_intensity": 100, "raman_active": false, "kinetic_energy": "O 80%, Co 20%", "motion": "stretches Co–O antisymmetrically"}, {"frequency_cm-1": 649, "symmetry": "A2u (∥ c)", "relative_intensity": 76, "raman_active": false, "kinetic_energy": "O 75%, Co 25%", "motion": "stretches Co–O antisymmetrically"}, {"frequency_cm-1": 658, "symmetry": "B2g", "relative_intensity": null, "raman_active": true, "kinetic_energy": "O 76%, Co 24%", "motion": "stretches Co–O antisymmetrically"}, {"frequency_cm-1": 705, "symmetry": "A1g", "relative_intensity": null, "raman_active": true, "kinetic_energy": "O 100%", "motion": "stretches Co–O symmetrically"}, {"frequency_cm-1": 707, "symmetry": "B1u", "relative_intensity": null, "raman_active": false, "kinetic_energy": "O 100%", "motion": "stretches Co–O symmetrically"}]}, "ground_state": {"method": "r²SCAN+U", "program": "dft", "energy_above_hull_meV_per_atom": 0, "magnetic_order": "antiferromagnetic"}, "notes_on_the_results": {"notes": ["The Born charges, as means over directions and each element's atoms, are 2.83 for Ba, 2.31 for Co and −2.16 for O. A line's dipole needn't follow from the mean Born charges, since their principal values run from −3.14 to −1.38 for O.", "The lowest vibration at Γ, at 7i cm⁻¹, is too near zero to tell whether the crystal would distort."]}, "run_times": {"this_property": ["r²SCAN+U finite-difference Γ-point phonons with their ground state, 2 runs (36 atoms, spin-polarised): 4.9 min (36 k-points) and 19 min (150 k-points) on 16 vCPUs.", "r²SCAN+U single point with Berry-phase polarisation, 14 runs (36 atoms, 100 k-points, spin-polarised): 23 s to 2.7 min each on 16 vCPUs, summing to 23 min.", "HSE06 single point (36 atoms, 18 k-points, spin-polarised): 60 s on 16 vCPUs (AMD EPYC).", "HSE06 DFPT permittivity and Born charges with their ground state (36 atoms, 18 k-points, further k-points of its own for the field's response, spin-polarised): 10 min on 32 vCPUs (AMD EPYC).", "Together these used 18 vCPU-hours."]}}